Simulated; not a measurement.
{"formula": "PNF2", "space_group": "Cmc2_1", "property": "Seebeck coefficient against doping and temperature", "of": {"carriers": "holes"}, "method": {"name": "Boltzmann equation at a constant relaxation time, on HSE06's bands with spin–orbit coupling, as our own script fitted them to its levels and r²SCAN's", "program": "The DFT code and BoltzTraP2 26.3.1"}, "notes": ["BoltzTraP2 interpolated the bands from 260 k-points that symmetry leaves distinct, and misses further points near the edges by about 1 meV.", "Each mass is that of one parabolic band with as many holes and the same conductivity or Seebeck coefficient.", "While one sign of carrier conducts, the coefficient depends on how the relaxation time changes with energy, and not on its length. The second set of values has scattering in proportion to the density of states, which in doped crystals missed measurements by more, nearly always falling short, and sometimes had the wrong sign.", "Doping only moves the Fermi level in the static crystal's bands, which is crude at 10²¹ per cm³. Phonon drag and polarons are left out, and whether the crystal can be so doped or so heated isn't calculated.", "The remaining notes are on the crystal's structure and ground state.", "The gap of a halide in r²SCAN+rVV10 is typically 25 to 35% too narrow, by our tests."], "caution": "Some of these results are doubtful; see the notes after them.", "structure": {"cell": {"a": 8.373, "b": 5.143, "c": 4.907}, "sites": [["P", "4a", 0, 0.144, 0], ["N", "4a", 0, 0.0999, 0.3135], ["F", "8b", 0.1399, 0.3279, 0.9304]], "relaxed_in": "r²SCAN+rVV10", "starting_structure": "a calculated one from the Materials Project"}, "values": {"net_doping_per_cm3": [1e+18, 1e+19, 1e+20, 1e+21], "seebeck_coefficient_microvolt_per_K": {"300 K": [793, 595, 397, 202], "600 K": [852, 654, 456, 258], "900 K": [880, 682, 483, 284]}, "seebeck_coefficient_with_scattering_by_density_of_states_microvolt_per_K": {"300 K": [771, 573, 376, 191], "600 K": [860, 662, 464, 269], "900 K": [901, 703, 505, 308]}, "seebeck_coefficient_by_axis_microvolt_per_K": {"a": {"300 K": [752, 553, 354, 153], "600 K": [785, 587, 388, 185], "900 K": [804, 605, 406, 204]}, "b": {"300 K": [751, 553, 355, 159], "600 K": [801, 602, 404, 204], "900 K": [822, 623, 424, 224]}, "c": {"300 K": [798, 600, 402, 206], "600 K": [856, 658, 460, 261], "900 K": [883, 685, 486, 287]}}, "conductivity_over_relaxation_time_1e18_per_ohm_m_s": {"300 K": [0.01, 0.1, 1.0, 10], "600 K": [0.0095, 0.095, 0.95, 9.4], "900 K": [0.009, 0.09, 0.9, 9.0]}, "conductivity_over_relaxation_time_by_axis_1e18_per_ohm_m_s": {"a": {"300 K": [0.00052, 0.0052, 0.051, 0.45], "600 K": [0.00031, 0.0031, 0.03, 0.27], "900 K": [0.00021, 0.0021, 0.021, 0.19]}, "b": {"300 K": [0.0026, 0.026, 0.25, 2.2], "600 K": [0.0016, 0.016, 0.16, 1.5], "900 K": [0.0012, 0.012, 0.12, 1.1]}, "c": {"300 K": [0.028, 0.28, 2.8, 27], "600 K": [0.027, 0.27, 2.7, 26], "900 K": [0.026, 0.26, 2.6, 26]}}, "fermi_level_below_the_valence_band_top_eV": {"300 K": [-0.18, -0.12, -0.06, 0.01], "600 K": [-0.4, -0.29, -0.17, -0.04], "900 K": [-0.64, -0.46, -0.28, -0.1]}, "conductivity_mass_in_electron_masses": {"300 K": [2.7, 2.7, 2.8, 2.8], "600 K": [3.0, 3.0, 3.0, 3.0], "900 K": [3.1, 3.1, 3.1, 3.1]}, "seebeck_mass_in_electron_masses": {"300 K": [10, 10, 10, 9.7], "600 K": [8.1, 8.1, 8.0, 7.8], "900 K": [6.6, 6.7, 6.6, 6.4]}, "highest_power_factor_over_relaxation_time_1e10_W_per_m_K2_s": {"300 K": 41, "600 K": 62, "900 K": 72}, "doping_at_that_power_factor_per_cm3": {"300 K": 1e+21, "600 K": 1e+21, "900 K": 1e+21}, "seebeck_coefficient_at_that_power_factor_microvolt_per_K": {"300 K": 202, "600 K": 258, "900 K": 284}, "gap_of_these_bands_eV": 7.66}, "ground_state": {"method": "r²SCAN+rVV10", "program": "dft", "energy_above_hull_meV_per_atom": 0, "magnetic_order": "none"}, "notes_on_the_results": {"notes": ["The bands are r²SCAN's, corrected by a fit to HSE06's own levels at 67 k-points. Near the edges the fit misses a point that is left out of it by about 1 meV, on average.", "The bands have a gap of 7.66 eV, against a gap of 6.62 eV in r²SCAN with spin–orbit coupling.", "Within 0.3 eV of their top, the valence bands have maxima at Γ (one valley), at a point near k = (0.01, 0.63, 0) (2 valleys, 0.01 eV lower) and at the zone-boundary point k = (1, 0, 0) (one valley, 0.03 eV lower). Here k is in the reciprocal axes of the conventional cell. Valleys with a barrier of under 15 meV between them count as one.", "The values without an axis are for grains of all orientations side by side. It can conduct under 5% as well along a and along b as it does at best, so the coefficient there is of little use.", "The highest power factor is sought among the dopings of 10¹⁷ to 10²¹ per cm³ that give the coefficient the carriers' own sign, and leave the Fermi level within 0.5 eV of the gap. At 300, 600 and 900 K it is still rising at one of those limits."], "on_the_method": {"known_error": "In our only tests with gaps over 1 eV in r²SCAN, on three oxides and TiCoSb, whose gaps reach 2.2 eV, it fell short of all 14 measured coefficients, typically by a third."}}, "run_times": {"this_property": ["r²SCAN single point, 2 runs (8 atoms): 6 s (96 k-points) and 10 s (392 k-points) on 4 vCPUs (AMD EPYC).", "r²SCAN single point with band energies, 2 runs (8 atoms, 96 k-points): 6 s (bands at 12 k-points) and 12 s (bands at 113 k-points) on 4 vCPUs (AMD EPYC).", "r²SCAN+SOC single point with band energies, 2 runs (8 atoms, 96 k-points): 11 s (bands at 80 k-points) and 17 s (bands at 176 k-points) on 16 vCPUs (AMD EPYC).", "r²SCAN+SOC single point with band energies, 4 runs (8 atoms, 96 k-points): from 11 s (bands at 8 k-points) to 17 s (bands at 19 k-points) on 4 vCPUs (AMD EPYC), summing to 55 s.", "Gaussian-process model of a hybrid's correction to the bands, 3 runs: 1 to 2 s each on 4 vCPUs (AMD EPYC), summing to 4 s.", "HSE06+SOC single point with band energies, 2 runs (8 atoms, 64 k-points, light settings): 63 s (bands at 20 k-points) and 85 s (bands at 28 k-points) on 16 vCPUs (AMD EPYC).", "BoltzTraP2, band interpolation and Boltzmann transport (8 atoms, 10 bands, 260 irreducible k-points): 7 s on 4 vCPUs (AMD EPYC).", "BoltzTraP2, band interpolation and search for valleys (8 atoms, 10 bands, 260 irreducible k-points): 3 s on 4 vCPUs (AMD EPYC).", "Together these used 54 vCPU-minutes."]}}